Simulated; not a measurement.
{"formula": "CaTe3O8", "space_group": "C2/c", "property": "band gap", "method": {"name": "HSE06, without phonons or spin–orbit coupling, but for the values that name the coupling", "program": "dft", "known_error": "In our tests on 150 semiconductors to which it gave 1 to 4 eV, HSE06 missed the measured gap by 0.3 eV on average, and was up to about 1 eV too narrow in ionic ones."}, "notes": ["HSE06's band edges were sought on its k-mesh, at points where the ground state's bands lie at or near their edges, and where its own levels pointed to a narrower gap. So a place that symmetry doesn't fix is usually taken from those bands, and is only rough.", "The change that spin–orbit coupling makes to the gap is from HSE06 made self-consistent with it.", "In our tests on 16 gaps under 4 eV, HSE06 with the coupling was 0.2 eV narrower than measured on average, and it can be 1 eV narrower in an ionic crystal.", "Coordinates of k are in the reciprocal axes of the conventional cell."], "values": {"band_gap_eV": 3.7, "gap_type": "indirect", "valence_top_at": "near k = (0.82, 0.26, −0.66)", "conduction_bottom_at": "zone-boundary point k = (1, 0, 0)", "least_direct_gap_eV": 3.76, "least_direct_gap_at": "zone-boundary point k = (1, 0, 0)", "band_gap_with_spin_orbit_eV": 3.65, "least_direct_gap_with_spin_orbit_eV": 3.72}, "structure": {"cell": {"a": 12.578, "b": 5.691, "c": 10.031, "beta": 115.73}, "sites": [["Ca", "4e", 0, 0.4384, 0.25], ["Te", "4a", 0, 0, 0], ["Te", "8f", 0.2162, 0.0878, 0.8581], ["O", "8f", 0.0806, 0.2178, 0.662], ["O", "8f", 0.0988, 0.242, 0.1178], ["O", "8f", 0.1047, 0.0919, 0.4078], ["O", "8f", 0.1843, 0.3955, 0.9103]], "relaxed_in": "r²SCAN", "starting_structure": "a measured one from the Crystallography Open Database"}, "ground_state": {"method": "r²SCAN", "program": "dft", "energy_above_hull_meV_per_atom": 0, "band_gap_eV": 2.92, "band_gap_with_spin_orbit_eV": 2.88, "magnetic_order": "none"}, "notes_on_the_results": {"notes": ["The remaining notes are on the crystal's structure and ground state.", "An estimate puts this formula's other structure higher. It rests on a stored DFT result in the DFT code's r²SCAN+rVV10, shifted by a fit to the scale of the DFT code's r²SCAN. Only the shift depends on a structure that a learned potential relaxed."]}, "run_times": {"this_property": ["HSE06 single point with band energies, 2 runs (24 atoms): 57 s (12 k-points, bands at 2 k-points) and 3.0 min (30 k-points, bands at 7 k-points) on 16 vCPUs (AMD EPYC).", "HSE06+SOC single point with band energies (24 atoms, 12 k-points, bands at 2 k-points): 3.9 min on 32 vCPUs (AMD EPYC).", "Together these used 3.2 vCPU-hours."]}}